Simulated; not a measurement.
{"formula": "SrCa5Mn4Ga2O16", "space_group": "Pm", "property": "band gap", "method": {"name": "HSE06, without phonons or spin–orbit coupling", "program": "dft", "known_error": "In our tests HSE06 and r²SCAN disagreed on which magnets are half-metals, as on Co₂MnSi and Co₂FeSi, and we have no test of one spin's gap against measurement."}, "notes": ["HSE06 exaggerates a metal's splitting of the spins, and can make a half-metal of one that really has no such gap, or no moments.", "The calculation keeps the crystal's symmetry, so it could miss a gap that needs orbitals or charges to order, or atoms to pair.", "The remaining notes are on the crystal's structure and ground state.", "r²SCAN+U can choose the wrong magnetic order, or give one to a crystal that really has none."], "caution": "The crystal's structure or ground state is in some doubt; see the notes after the results.", "structure": {"cell": {"a": 5.369, "b": 11.017, "c": 5.535, "beta": 89.95}, "sites": [["Sr", "1a", 0.0028, 0, -0.0003], ["Ca", "1a", 0.4977, 0, 0.4859], ["Ca", "2c", 0.0189, 0.31, 0.0257], ["Ca", "2c", 0.5174, 0.3088, 0.4684], ["Mn", "2c", 0.0054, 0.1714, 0.502], ["Mn", "2c", 0.5061, 0.1713, 0.9897], ["Ga", "1b", 0.0587, 0.5, 0.5702], ["Ga", "1b", 0.5587, 0.5, 0.922], ["O", "1a", 0.0077, 0, 0.5496], ["O", "1a", 0.5049, 0, 0.9233], ["O", "1b", 0.407, 0.5, 0.6173], ["O", "1b", 0.9073, 0.5, 0.8756], ["O", "2c", 0.2581, 0.1564, 0.249], ["O", "2c", 0.2597, 0.1975, 0.7408], ["O", "2c", 0.4792, 0.356, 0.0645], ["O", "2c", 0.7498, 0.1556, 0.2514], ["O", "2c", 0.7616, 0.1983, 0.755], ["O", "2c", 0.9792, 0.3561, 0.428]], "relaxed_in": "r²SCAN+U (U = 1.7 eV on Mn)", "starting_structure": "a calculated one from the Materials Project"}, "values": {"band_gap_eV": 0.0, "gap_of_one_spin_eV": 4.22, "sizes_of_the_largest_moments_within_atomic_spheres_μB": {"Mn": 3.11}}, "ground_state": {"method": "r²SCAN+U", "program": "dft", "energy_above_hull_meV_per_atom": 2, "band_gap_eV": 0.0, "magnetic_order": "ferromagnetic", "kind_of_order_is_decided_in_this_method": false}, "notes_on_the_results": {"notes": ["It is a half-metal in HSE06: the minority spin has a gap of 4.22 eV, with the Fermi level about 2.1 eV above the gap's lower edge.", "In r²SCAN+U it is a half-metal too.", "The remaining notes are on the crystal's structure and ground state.", "The magnetic order is undecided, since the lowest states are too close to rank with confidence.", "The crystal comes out as a metal with its U, which suits insulators: a U favours moments, and an order of charges or orbitals that would open a gap can be missed."]}, "run_times": {"this_property": ["HSE06 single point with band energies (28 atoms, 56 k-points, bands at 7 k-points, spin-polarised): 4.0 h on 16 vCPUs (AMD EPYC).", "HSE06 single point with band energies (28 atoms, 56 k-points, bands at 7 k-points, spin-polarised): 15 min on 32 vCPUs (AMD EPYC).", "PBEsol+U single point, 6 runs (28 atoms, 8 k-points, spin-polarised): 24 to 31 s each on 4 vCPUs (AMD EPYC), summing to 2.7 min.", "PBEsol+U search for the lowest filling of the orbitals (28 atoms, 8 k-points, spin-polarised, light settings): 5.5 min on 4 vCPUs (AMD EPYC).", "Together these used 72 vCPU-hours."]}}